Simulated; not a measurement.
{"formula": "Ca4HgCl8", "space_group": "C2/m", "property": "relaxed structure and formation energy", "method": {"name": "r²SCAN+rVV10", "program": "dft"}, "notes": ["A learned potential took the relaxation's first steps, and DFT finished it. No distortion of lower symmetry was looked for, except any that an order of spins or orbitals brings, so the crystal may be unstable against one.", "The values with spin–orbit coupling rest on a further run, with no atom moved. All the others leave it out.", "The hull is built from a list of measured and predicted phases of these elements, in the same method. Most of those were relaxed by a learned potential and then loosely by DFT, which in a few left the potential's cell as it was.", "A label such as Ca1 counts that element's sites, in the structure's order.", "The formation energy is relative to fcc Ca, solid Hg and Cl₂ molecules.", "Our list of phases has no other structure of this formula, so none was compared.", "The gap of a halide in r²SCAN+rVV10 is typically 25 to 35% too narrow, by our tests."], "values": {"formation_energy_eV_per_atom": -2.539, "energy_above_hull_meV_per_atom": 53, "cohesive_energy_eV_per_atom": 4.08, "band_gap_eV": 3.96, "gap_is_direct": false, "least_direct_gap_eV": 4.08, "density_g_per_cm3": 2.82, "volume_Å3_per_atom": 29.19, "magnetic_order": "none", "formation_energy_with_spin_orbit_eV_per_atom": -2.532, "band_gap_with_spin_orbit_eV": 3.98, "least_direct_gap_with_spin_orbit_eV": 4.0, "dimensions_of_bonding": 3, "is_polar": false, "nearest_neighbours_Å": {"Ca–Cl": 2.71, "Hg–Cl": 3.73}, "neighbours": {"Ca1 and Ca2": "6 Cl at 2.71 to 2.75 Å [CaCl₆ octahedron, angles 83 to 97°]", "Hg": "10 Cl (2 at 3.73, 4 at 3.99 and 4 at 4.07 Å) and 2 Hg at 4.08 Å", "Cl1": "3 Ca (1 at 2.72 and 2 at 2.73 Å) and 1 Hg at 3.73 Å", "Cl2 and Cl3": "3 Ca at 2.73 to 2.75 Å and 2 Hg at 3.99 to 4.07 Å", "Cl4": "3 Ca (1 at 2.71 and 2 at 2.73 Å)"}, "lowest_mixture_of_other_formulas": [{"formula": "CaCl2", "space_group": "Pbca", "share_of_atoms": 0.923, "formation_energy_eV_per_atom": -2.808, "structure_is_by_analogy": true}, {"formula": "Hg", "share_of_atoms": 0.077}], "energy_above_that_mixture_meV_per_atom": 53}, "structure": {"cell": {"a": 18.914, "b": 4.078, "c": 12.695, "beta": 129.19}, "sites": [["Ca", "4i", 0.1419, 0, 0.4563], ["Ca", "4i", 0.3395, 0, 0.1758], ["Hg", "2a", 0, 0, 0], ["Cl", "4i", 0.0412, 0, 0.749], ["Cl", "4i", 0.2834, 0, 0.9171], ["Cl", "4i", 0.3281, 0, 0.6542], ["Cl", "4i", 0.3766, 0, 0.4202]], "relaxed_in": "r²SCAN+rVV10", "before_relaxation": {"source": "a calculated one from the Alexandria database", "space_group": "C2/m", "cell": {"a": 19.873, "b": 4.156, "c": 13.767, "beta": 132.53}, "sites": [["Ca", "4i", 0.1485, 0, 0.4751], ["Ca", "4i", 0.3369, 0, 0.1779], ["Hg", "2a", 0, 0, 0], ["Cl", "4i", 0.04, 0, 0.7227], ["Cl", "4i", 0.2871, 0, 0.9348], ["Cl", "4i", 0.3371, 0, 0.642], ["Cl", "4i", 0.3551, 0, 0.3958]]}}, "notes_on_the_results": {"notes": ["Through its 6 Cl, Ca1 shares a face with 1 Hg, edges with 4 Ca, and corners with 4 Ca (Ca–Cl–Ca 127 to 129°) and 4 Hg. Through its 6 Cl, Ca2 shares edges with 4 Ca and 3 Hg, and corners with 4 Ca (Ca–Cl–Ca 127 to 129°) and 2 Hg. Through its 10 Cl, Hg shares faces with 2 Ca and 2 Hg, edges with 6 Ca, and corners with 12 Ca.", "The CaCl₂ in the mixture lies 10 meV per atom below a measured form, which is in space group Pnnm (COD 1011280).", "No moments survive from a start with parallel spins.", "The band gap is indirect, from the zone-boundary point k = (0.5, 0.5, −0.5) to the zone-boundary point k = (1, 0, 0). The least direct gap lies at a point near k = (0.99, 0.5, −0.51). Here k is in the reciprocal axes of the conventional cell."], "on_the_method": {"known_error": "On compounds with a large volume per atom in our tests, it missed measured formation enthalpies by 0.06 eV per atom and volumes by 1.7% on average. Its competing phases and elements may have used any of our builds. Put on one zero, their energies agreed within 0.13 meV per atom in nine of ten, but about one magnetic run in fifty ended in another state."}}, "run_times": {"relaxation_and_ground_state": ["The learned potential PET-MAD, first guess at the structure, which DFT may not use (13 atoms): 9 s on 4 vCPUs (AMD EPYC).", "r²SCAN+rVV10 single point, 2 runs (13 atoms, 24 k-points): 12 s and 28 s (spin-polarised) on 4 vCPUs (Intel Xeon).", "r²SCAN+rVV10 relaxation, 3 runs (13 atoms): from 6 s (24 k-points, 7 steps) to 9 s (24 k-points, 2 steps) on 16 vCPUs, summing to 22 s.", "r²SCAN+rVV10 single point with band energies (13 atoms, 24 k-points, bands at 65 k-points): 13 s on 16 vCPUs (Intel Xeon).", "r²SCAN+rVV10 single point with band energies, 2 runs (13 atoms, 24 k-points): 15 s (bands at 15 k-points) and 21 s (bands at 21 k-points) on 4 vCPUs (Intel Xeon).", "r²SCAN+rVV10+SOC single point with band energies (13 atoms, 24 k-points, bands at 11 k-points): 18 s on 16 vCPUs (Intel Xeon).", "Together these used 20 vCPU-minutes."]}}